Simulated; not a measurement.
{"fragment": "cyclo[CCCH2CHCCCHCH]", "formula": "C8H5", "face": "IrAl(110)", "about": "Part of a network of reactions for the thermal atomic layer deposition of IrAl on itself. The slab was cut from the crystal at rev-vdW-DF2's lattice (a = 3.006 Å), and is 6.5 Å thick, with its lowest 50% of atoms held and Al and Ir outermost. In rev-vdW-DF2 it had the lowest surface energy, by only 1 to 3%, of 8 endings of 5 low-index faces that aren't polar, each in its smallest cell, at chemical potentials midway between those of the film's equilibria with its two neighbouring solids. In rev-vdW-DF2's tests of this slab with Cl, CO and an adatom, a finer k-mesh than the energies' moved an energy of adsorption by up to 0.04 eV (2.2%), a wider cell (where the site was the same) by 0.02 eV (1.0%), and more held layers by 0.08 eV (4.1%), where the percentages are of those energies' mean size.", "method": "Plane-wave PAW DFT. rev-vdW-DF2 made the structures and vibrations, from starts that learned potentials proposed, and r²SCAN+rVV10, optB88-vdW and RPBE are single points on those structures. optB88-vdW is close kin to rev-vdW-DF2, so their agreement shows little, and RPBE has no dispersion, so it binds large fragments too weakly. A star marks what is adsorbed. Each fragment is alone in its cell on a clean face, where a film that grows is crowded and rough. Energies are electronic, with no zero-point energy unless they say so. The slab is Al32Ir32, with its lowest 32 atoms held, in a cell of 1.02 nm² by 22.5 Å, with a dipole correction. Its k-mesh is 2×2 shifted for structures and 3×3 for energies, which are extrapolated from a Gaussian smearing of 0.2 eV. Each energy had a search for lower electronic states. rev-vdW-DF2's also tested for a magnet, and the other methods have spin only where it found one. Free molecules and solids were relaxed in rev-vdW-DF2 too, in cells and meshes of their own, and each method has one cutoff for them and the slab. Atoms count as bonded within 1.22 times the sum of their covalent radii plus 0.1 Å, and hollows of different stacking aren't told apart. Wavenumbers are with the slab held still, so by the reduced mass the stretch of a bond to one of its atoms is too low, by up to about half where that atom is much the lighter.", "search": "The learned potential PET-MAD relaxed 112 starts, which were made by docking it at random sites. It then tried 96 changes to the lowest. Another learned potential relaxed 144 more starts. DFT relaxed 3 of the proposed structures.", "known_errors": ["Against 9 binding energies of H, O and small molecules on Ru, Rh and Ir, derived from measurements, the mean absolute error was 0.33 eV (29% of the mean size) in rev-vdW-DF2, 0.49 (43%) in r²SCAN+rVV10, 0.33 (29%) in optB88-vdW and 0.29 (25%) in RPBE. In rev-vdW-DF2, all of them were too strong. RPBE's error is mostly that of NH₃ and two alkanes, which it binds too weakly or not at all. In rev-vdW-DF2, 7 differences between them of over 0.2 eV (0.61 on average) were 25% off, and 100% had the right sign. So rev-vdW-DF2 missed our pass mark (0.2 eV and 25%, with differences under 50% off and 85% right in sign). Trends between faces are barely tested. No measured case had a halogen, a precursor or a large ligand, or was on Mo or a compound.", "A random 75 early fragments were searched again, about three times as hard and from another seed. In rev-vdW-DF2 that found a state over 0.1 eV lower (3% of a mean formation energy) in 6 of them, by at most 0.8 eV. The larger ones among them had had about 50 to 65 starts on PET-MAD, where later ones have 112."], "first_starts_that_became_something_else_on_PET-MAD": {"cyclo[CCCCHCCCH2CH]* + H*": 2, "[C]1[CH2][CH][C]2[C][CH][CH][C]12*": 1, "cyclo[CCCCH2CHCCCH]* + H*": 1}, "formation_energy_eV": {"reaction": "8 CH4(g) → cyclo[CCCH2CHCCCHCH]* + 13.5 H2(g)", "rev-vdW-DF2": 9.43, "r²SCAN+rVV10": 10.4, "optB88-vdW": 9.63, "RPBE": 12.11, "range": "2.68 eV, 26% of their mean size (0.97 eV without RPBE)", "signs": "agree"}, "in_rev-vdW-DF2": {"bonded": "C to 2 Al and 1 Ir (×4); C to 1 Ir", "bonds_to_the_slab_Å": {"C1–Ir(s)": [2.1], "C1–Al(s)": [2.29, 2.42], "C2–Ir(s)": [2.11], "C2–Al(s)": [2.24, 2.31], "C3–Ir(s)": [2.25], "C8–Ir(s)": [2.11], "C8–Al(s)": [2.23, 2.45], "C9–Ir(s)": [2.19], "C9–Al(s)": [2.22, 2.39]}, "own_bonds_Å": {"C1–C2": 1.39, "C2–C3": 1.43, "C3–C5": 1.54, "C5–C8": 1.53, "C8–C9": 1.4, "C9–C10": 1.48, "C1–C12": 1.48, "C10–C12": 1.36}, "bader_charge_e": -1.82, "bader_charges_e": {"C1": -0.38, "C2": -0.6, "C3": -0.06, "C5": 0.05, "C8": -0.46, "C9": -0.53, "C10": -0.02, "C12": -0.02}, "work_function_eV": {"clean": 5.22, "with_it": 4.29}, "d_band_centre_of_the_bonded_atoms_when_clean_eV": -1.69, "largest_move_of_a_slab_atom_Å": 0.28, "wavenumbers_cm-1": "159 184 207 266 305 324 336 363 431 442 498 528 597 652 660 714 788 821 842 879 899 929 961 1029 1064 1107 1139 1183 1280 1299 1332 1404 1474 1484 2891 2991 3051 3061 3083", "poses_and_their_eV_above_it_on_the_structures_mesh": [["C to 2 Al and 1 Ir (×4); C to 1 Ir", 0.0], ["C to 2 Al and 1 Ir (×4); C to 1 Ir (×3)", 0.07], ["C to 1 Ir (×3); C to 1 Al and 1 Ir (×2)", 0.38]], "structure_Å": "C1 0.00 0.00 1.39; C2 -1.21 0.68 1.35; C3 -1.80 1.77 2.05; H4 -2.65 1.59 2.72; C5 -0.83 2.88 2.47; H6 -0.36 2.57 3.43; H7 -1.37 3.82 2.65; C8 0.23 3.06 1.38; C9 1.41 2.29 1.42; C10 1.63 1.35 2.54; H11 2.42 1.54 3.27; C12 0.90 0.20 2.55; H13 1.05 -0.60 3.28; Al(s) -1.68 -1.01 -0.04; Al(s) 0.18 1.56 -0.27; Ir(s) 1.00 -0.93 -0.21; Ir(s) -2.43 1.60 -0.11; Al(s) 1.95 4.15 0.01; Ir(s) -0.67 4.08 -0.23; Ir(s) 2.76 1.66 -0.18"}, "run_times": ["a search for a fragment's poses with the learned potential PET-MAD (77 atoms): 385 s on 16 vCPUs (AMD EPYC).", "relaxations with a learned potential, and not DFT (77 atoms): 20 s on one shared H100.", "rev-vdW-DF2 relaxation of a slab, 4 runs (64 to 77 atoms): 18 to 76 s each on 16 vCPUs (AMD EPYC, Intel Xeon).", "rev-vdW-DF2 single point on a slab, with a search for lower electronic states, 4 runs (64 to 77 atoms): 18 to 209 s each on 16 vCPUs (AMD EPYC, Intel Xeon).", "r²SCAN+rVV10 single point on a slab, with a search for lower electronic states, 2 runs (64 to 77 atoms): 67 to 177 s each on 16 vCPUs (AMD EPYC, Intel Xeon).", "optB88-vdW single point on a slab, with a search for lower electronic states, 2 runs (64 to 77 atoms): 24 to 33 s each on 16 vCPUs (AMD EPYC).", "RPBE single point on a slab, with a search for lower electronic states, 2 runs (64 to 77 atoms): 18 to 26 s each on 16 vCPUs (AMD EPYC).", "rev-vdW-DF2 force constants of an adsorbate by finite differences in the DFT code, 3 runs (77 atoms): 255 to 714 s each on 16 vCPUs (AMD EPYC, Intel Xeon)."]}